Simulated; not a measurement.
{"formula": "KAuF6", "space_group": "R-3m", "property": "dielectric response", "method": {"name": "r²SCAN perturbation theory, at 0 K", "program": "dft"}, "notes": ["The indices and the reflectance, at normal incidence, hold well below the gap and above the vibrations, and the polarisability is by Clausius and Mossotti's relation. A single permittivity is a mean over directions, and the single index and the reflectance follow from the mean electronic permittivity. The principal indices are listed lowest first, and the birefringence is their spread.", "Tensors have x along a and y in the plane of a and b, and a Born tensor is that of the atom at its site's listed position, with a row for each direction of the field.", "The listed frequencies are harmonic, at Γ and transverse, with each degenerate set given once, and a negative one is imaginary. Stability away from Γ wasn't calculated.", "The values leave out spin–orbit coupling.", "The remaining notes are on the crystal's structure and ground state.", "A real form can lie above another if it is made at high pressure or temperature. DFT can also misrank two forms, as r²SCAN puts rutile above anatase, and hcp Co above bcc.", "In our tests on compounds of Rh, Ir, Pd, Pt or Au with oxygen or a halogen, the gap in r²SCAN was typically 30 to 50% narrower than HSE06's, which may itself be too wide."], "caution": "Some of these results are doubtful; see the notes after them.", "values": {"static_permittivity": null, "electronic_permittivity": 2.45, "ionic_permittivity": null, "refractive_index": 1.57, "principal_refractive_indices": [1.546, 1.546, 1.602], "birefringence": 0.056, "reflectance_below_the_gap": 0.049, "electronic_polarisability_Å3_per_formula_unit": 9.4, "static_permittivity_tensor": null, "electronic_permittivity_tensor": [[2.39, 0, 0], [0, 2.39, 0], [0, 0, 2.57]], "born_charges_e": [{"site": "K", "mean": 1.33, "tensor": [[1.3, 0, 0], [0, 1.3, 0], [0, 0, 1.39]]}, {"site": "Au", "mean": 2.86, "tensor": [[2.75, 0, 0], [0, 2.75, 0], [0, 0, 3.08]]}, {"site": "F", "mean": -0.7, "tensor": [[-0.86, 0.32, -0.43], [0.32, -0.49, 0.25], [-0.47, 0.27, -0.74]]}], "infrared_active_frequencies_cm-1": [88, 126, 247, 260, 288, 623, 625], "permittivity_that_each_adds": null, "other_optical_frequencies_cm-1": [-49, 89, 213, 217, 242, 594, 601], "highest_polar_longitudinal_frequency_cm-1": 661}, "structure": {"cell": {"a": 7.596, "c": 7.254}, "sites": [["K", "3a", 0, 0, 0], ["Au", "3b", 0, 0, 0.5], ["F", "18h", 0.1157, 0.8843, 0.659]], "relaxed_in": "r²SCAN", "starting_structure": "a measured one from the Crystallography Open Database"}, "ground_state": {"method": "r²SCAN", "program": "dft", "energy_above_hull_meV_per_atom": 6, "magnetic_order": "none"}, "notes_on_the_results": {"notes": ["The static permittivity is too unsure to count as a result. A vibration at Γ is imaginary, at 49i cm⁻¹, so in r²SCAN the crystal would distort, unless zero-point motion or heat holds it. The ions' response holds only at a minimum. Moving the atoms along the vibration at 49i cm⁻¹ would lower the space group to R-3. As calculated, the static permittivity would be 5.24 in the plane of a and b and 4.51 along c, with a mean of 5.00.", "The lowest optical vibration's kinetic energy is 100% F, and the highest one's 82% F and 18% Au.", "The structure's symmetry forbids piezoelectricity.", "The remaining notes are on the crystal's structure and ground state.", "The crystal lies 6 meV per atom above another structure of this formula, one from our own calculations in space group R-3."], "on_the_method": {"known_error": "In our tests against measurements, in r²SCAN, electronic permittivities under 5, in transition metals' compounds, were typically 10% off (4 crystals)."}}, "run_times": {"this_property": ["r²SCAN DFPT Γ-point phonons, permittivity and Born charges with their ground state (8 atoms, 128 k-points, further k-points of its own for the field's response): 19 s on 16 vCPUs (Intel Xeon)."]}}